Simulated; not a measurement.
{"formula": "Li3BS3", "space_group": "Pnma", "property": "band gap", "method": {"name": "HSE06, without phonons or spin–orbit coupling, but for the values that name the coupling", "program": "our DFT code"}, "notes": ["HSE06's band edges were sought on its k-mesh, at points where the ground state's bands lie at or near their edges, and where its own levels pointed to a narrower gap. So a place that symmetry doesn't fix is usually taken from those bands, and is only rough.", "Coordinates of k are in the reciprocal axes of the conventional cell."], "caution": "The crystal's structure or ground state is in some doubt; see the notes after the results.", "structure": {"cell": {"a": 8.117, "b": 10.099, "c": 6.164}, "sites": [["Li", "4c", 0.0045, 0.25, 0.0479], ["Li", "8d", 0.17, 0.5095, 0.6039], ["B", "4c", 0.3809, 0.25, 0.8824], ["S", "4c", 0.2976, 0.25, 0.1584], ["S", "8d", 0.078, 0.5939, 0.2417]], "relaxed_in": "r²SCAN", "starting_structure": "a measured one from the Crystallography Open Database"}, "values": {"band_gap_eV": 4.13, "gap_type": "indirect", "valence_top_at": "near k = (0, 0, 0.33)", "conduction_bottom_at": "zone-boundary point k = (0, 0, 0.5)", "least_direct_gap_eV": 4.17, "least_direct_gap_at": "near k = (0.06, 0, 0.37)", "band_gap_with_spin_orbit_eV": 4.13}, "ground_state": {"method": "r²SCAN", "program": "our DFT code", "energy_above_hull_meV_per_atom": 0, "band_gap_eV": 3.47, "magnetic_order": "none"}, "notes_on_the_results": {"notes": ["At their nearest, the two edges' k-points lie 0.17 Å⁻¹ apart.", "Spin–orbit coupling doesn't change the gap in r²SCAN on this structure, and so is taken not to change HSE06's.", "The remaining notes are on the crystal's structure and ground state.", "Only estimates put some other structures of this formula higher, so one may still be lower. They rest partly on a stored DFT result in ABINIT's r²SCAN, shifted by a fit to the scale of our DFT code's r²SCAN, and partly on a structure that a learned potential relaxed, and DFT didn't."], "on_the_method": {"known_error": "In our tests on crystals other than halides to which it gave 4 to 6 eV, HSE06 missed 14 measured band gaps by 0.4 eV on average, nearly always too narrow, and 28 edges of absorption by as much, either way."}}, "run_times": {"this_property": ["Our DFT code, HSE06 single point with band energies (28 atoms, 12 k-points, bands at 9 k-points): 27 s on 16 vCPUs (AMD EPYC).", "Our DFT code, r²SCAN+SOC single point with band energies (28 atoms, 24 k-points, with a search for the band edges over many further k-points): 22 s on 16 vCPUs (AMD EPYC).", "Together these used 13 vCPU-minutes.", "Of these, the runs added for a study of the band edges with spin–orbit coupling (methods run: r²SCAN+SOC) used 5.9 vCPU-minutes.", "A calculation may also rest on runs that weren't added for it."]}}